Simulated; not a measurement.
{"subject": "Diffusion of one N adatom on monolayer 1T-HfS₂", "series": ["Adatoms on monolayer 1T-HfS₂, in which the adatom changes", "N adatoms on free-standing monolayers, in which the monolayer changes"], "substrate": "The cell has Hf₁₆S₃₂ and one adatom, in 14.53 × 14.53 Å at 60°, and is 18.4 Å high. The sheet is free-standing, with no atom held, and its unstrained r²SCAN+rVV10 lattice constant is 3.634 Å. The clean slab was relaxed in each semilocal method, also from one random shake, which found nothing lower by over 0.02 eV.", "method": {"r²SCAN+rVV10": "Plane-wave PAW in the DFT code, with a cutoff of 510 eV (the middle of a smooth one), 2 × 2 k-points centred on Γ, Gaussian smearing of 0.01 eV extrapolated to zero, and a dipole correction. Spin is collinear, with a free moment. Each site and saddle is converged to 0.03 eV/Å on DFT's own forces, and each saddle's DFT curvature along its path is negative or nearly zero, unless a doubt says otherwise. Forces had an SCF tolerance of 1e-6 eV an atom, which is looser than the default. Each energy had the default, and the program's search for lower electronic states.", "rev-vdW-DF2": "Converged in the same way at its own lattice constant (-0.1%), with a cutoff of 510 eV. Its points began at r²SCAN+rVV10's, and it had no search of its own for other sites or paths.", "PBEsol": "Converged in the same way at its own lattice constant (-1.0%), with a cutoff of 510 eV. Its points began at r²SCAN+rVV10's, and it had no search of its own for other sites or paths.", "HSE06+D3(BJ)": "Single points on r²SCAN+rVV10's structures, at 510 eV, with the search for lower electronic states. D3 has its published weights, under which its coefficients can jump along a path, so the barriers are HSE06's without it. Only each route's highest saddle was repeated.", "search": "The learned potential PET-MAD-S v1.6.0 and then PET-OMat-S v1.0.0, corrected to this case's 45 r²SCAN+rVV10 points, proposed the structures. From 8 unlike places it found 2 sites and traced 3 paths between sites. Exchange with the surface's atoms isn't covered. Every energy here is DFT's, but which sites a saddle joins, and the stability of each point in other directions, rest on that corrected potential.", "left_out": "The energies have no zero-point or thermal part, and no spin–orbit coupling. The cell is neutral, and the surface has no defects but those named."}, "known_errors": ["Against 87 measured barriers on flat faces, mostly of metals, r²SCAN+rVV10's median error is 26% (0.08 eV), more often too high than too low, which misses our mark of 20%. Between cases that share an adatom or a substrate and differ by over 0.1 eV, it has the right order in 169 of 186 pairs, with a mean error of 47% of the mean difference. The measurements have errors too, and those of different laboratories sometimes differ severalfold. Only 9 of them aren't on metals (Ge(001), Si(001), TiO2(110), graphene), and there the median error is 31% (0.09 eV), or 26% in PBEsol.", "Against 26 measured adsorption energies of metal atoms, nearly all on metals, r²SCAN+rVV10's median error is 26% (0.53 eV; always guessing the measured median gives 15%), and it binds too strongly in 21. That misses our mark of 10%.", "A harder search from other starts, begun on another potential, was made for 10 random cases of this sort. It changed 1 of 8 barriers by over 0.03 eV (+0.03 eV), and 1 more had a value in only one of the searches. Rearranged structures are only met by chance, and it met one over 0.1 eV below the usual search's lowest in none of those cases. In one its lowest site was 0.4 eV (15%) higher.", "In 5 random cases on sheets, a wider cell changed barriers by a mean of 0.01 eV (2% of their mean size) and at most 0.02 eV, and adsorption energies by a mean of 0.03 eV (1% of their mean size) and at most 0.08 eV. In 1 case the larger cell gave no barrier."], "meanings": "An adsorption energy is from the clean slab and the free atom, and is negative where the atom binds. A barrier for hopping is the highest saddle on the lowest route that was found from the adatom's lowest site to a copy of it, less that site's energy. A structure counts as rearranged, and not as a site, if an atom of the slab has left its place, or if the adatom lies over 2 Å below where it would touch the slab from above (by covalent radii).", "doubts": ["Some of these results are doubtful; see the notes after them."], "energies_eV": {"barrier for hopping, in the easiest direction": {"r²SCAN+rVV10": 1.314, "rev-vdW-DF2": 1.274, "PBEsol": 1.307, "HSE06": 1.431}, "adsorption energy": {"r²SCAN+rVV10": -1.64, "rev-vdW-DF2": -2.103, "PBEsol": -2.477, "HSE06+D3(BJ)": -1.613}, "adsorption energy in the rearranged structure": {"r²SCAN+rVV10": -2.945}}, "agreement_between_methods": ["The barrier for hopping spans 0.157 eV among these 4 methods, or 12% of their mean size.", "The adsorption energy spans 0.864 eV among these 4 methods, or 44% of their mean size.", "They agree on the sign of each energy that more than one of them gives."], "routes_in_r²SCAN+rVV10": {"barrier for hopping, in the easiest direction": "Routes of this height span the whole plane. On the corrected potential one of them has 3 moves, of 1.4, 1.4 and 1.5 Å, and advances by (1.8, -3.1) Å."}, "sites_and_saddles_in_r²SCAN+rVV10": {"lowest site": {"place": "0.2 Å from a bond's middle", "nearest_neighbours_A": "1 S at 1.65, 1 Hf at 2.09", "height_over_the_clean_slab's_outermost_atom_A": 0.83, "most_displaced_atom_of_the_slab": "S, by 0.36 Å", "adatom's_Bader_charge_e": -0.99, "adatom's_Hirshfeld_moment_muB": 0.57, "cell's_moment_muB": 1.0, "highest_filled_and_lowest_empty_level_at_the_sampled_k_points_from_the_vacuum_eV": {"r²SCAN+rVV10": [-6.57, -5.48], "HSE06+D3(BJ)": [-7.01, -5.21]}, "atoms_around_the_adatom_A": "N 0.00 0.00 0.00; S 1.32 0.76 -0.62; Hf -0.70 -0.41 -1.93; S -2.72 0.69 -0.76; S -0.76 -2.70 -0.76; Hf 2.95 -0.50 -2.37; Hf 1.05 2.81 -2.37; S -0.73 3.76 -0.84; S 2.89 -2.52 -0.84; S -0.75 1.58 -3.59; S 0.99 -1.44 -3.59"}, "saddle of the hop": {"energy_over_the_lowest_site_eV": 1.314, "place": "0.4 Å from the site above S", "nearest_neighbours_A": "1 S at 1.60", "height_over_the_clean_slab's_outermost_atom_A": 1.5, "most_displaced_atom_of_the_slab": "Hf, by 0.14 Å", "adatom's_Bader_charge_e": -0.75, "adatom's_Hirshfeld_moment_muB": 1.2, "cell's_moment_muB": 1.5, "highest_filled_and_lowest_empty_level_at_the_sampled_k_points_from_the_vacuum_eV": {"HSE06+D3(BJ)": [-5.27, -5.16]}, "adatom's_rough_share_of_the_motion_along_the_path": 0.6, "atoms_around_the_adatom_A": "N 0.00 0.00 0.00; S 0.42 0.23 -1.53; Hf -1.53 -0.89 -2.98; S -3.26 0.20 -1.51; S -1.45 -2.93 -1.51; Hf 0.34 2.41 -3.03; Hf 2.26 -0.92 -3.04; S -1.44 3.33 -1.51; S 2.17 -2.93 -1.51"}, "other site 1": {"energy_over_the_lowest_site_eV": 1.3, "place": "the site above S", "nearest_neighbours_A": "1 S at 1.60", "height_over_the_clean_slab's_outermost_atom_A": 1.57, "most_displaced_atom_of_the_slab": "Hf, by 0.17 Å", "adatom's_Bader_charge_e": -0.73, "adatom's_Hirshfeld_moment_muB": 1.27, "cell's_moment_muB": 1.5, "atoms_around_the_adatom_A": "N 0.00 0.00 0.00; S -0.03 -0.03 -1.60; Hf -0.04 2.18 -3.11; Hf 1.88 -1.14 -3.11; Hf -1.98 -1.15 -3.11; S 1.76 3.09 -1.58; S 3.57 -0.04 -1.58; S -1.83 3.09 -1.58; S 1.77 -3.15 -1.58; S -3.65 -0.05 -1.58; S -1.86 -3.15 -1.58"}, "rearranged structure": {"energy_over_the_lowest_site_eV": -1.305, "place": "beneath the surface", "nearest_neighbours_A": "1 S at 1.70, 1 Hf at 2.02, 2 Hf at 2.21", "height_over_the_clean_slab's_outermost_atom_A": -0.58, "most_displaced_atom_of_the_slab": "S, by 1.02 Å, with its neighbours 1 N at 1.70, 2 Hf at 2.55 Å", "adatom's_Bader_charge_e": -1.54, "adatom's_Hirshfeld_moment_muB": 0.0, "atoms_around_the_adatom_A": "N 0.00 0.00 0.00; S 0.00 -1.05 1.34; Hf 0.00 1.67 -1.13; Hf -1.68 -1.32 -0.57; Hf 1.68 -1.32 -0.57; S -1.90 0.60 -2.37; S 1.90 0.60 -2.37; S 0.00 -2.43 -2.12; S -1.76 2.80 0.43; S 1.76 2.80 0.43; S -3.64 -0.28 0.65; S 3.64 -0.28 0.65; Hf -3.61 1.75 -0.92; Hf 3.61 1.75 -0.92; S 1.88 -3.64 0.65; S -1.88 -3.64 0.65"}}, "clean_surface": {"band_edges_on_a_Γ_centred_3x3_mesh_from_the_vacuum_eV": {"r²SCAN+rVV10": [-6.71, -5.08], "HSE06+D3(BJ)": [-7.02, -4.89]}, "the_same_at_the_k_points_of_the_adatom's_runs,_which_can_miss_the_edges": {"r²SCAN+rVV10": [-6.71, -5.08], "HSE06+D3(BJ)": [-7.02, -4.89]}}, "free_atom": {"moment_muB": {"r²SCAN+rVV10": 3.0, "rev-vdW-DF2": 3.0, "PBEsol": 3.0, "HSE06+D3(BJ)": 3.0}}, "notes_on_the_results": {"doubts": ["The search met a structure in which the atom has gone beneath the surface, or displaced or reacted with its atoms, and which is 1.30 eV lower in r²SCAN+rVV10. So any barriers are those of a metastable adatom, and the barrier to that structure, which wasn't calculated, may be lower.", "In r²SCAN+rVV10 a path between sites that is lower than the hop leads down into a rearranged structure, on the corrected potential. It wasn't counted as a hop, so the atom may well sink or react before it hops, and no rates are given.", "In r²SCAN+rVV10 the saddle of the hop, other site 1 and rearranged structure have partly filled or nearly touching levels, so the energy and moment there may depend on the cell and the k-mesh, and no polaron was sought.", "For the saddle of the hop, the program warned in HSE06+D3(BJ) of changed filling."]}, "run_times": ["r²SCAN+rVV10 scan of a sheet's lattice constant in the DFT code (3 atoms): 15 s on 8 vCPUs (AMD EPYC).", "r²SCAN+rVV10 relaxation of a clean slab (48 atoms): 100 s on 16 vCPUs (AMD EPYC).", "search for sites and paths on the learned potential PET-MAD-S v1.6.0 (49 atoms): 77 s on 8 vCPUs (Intel Xeon).", "r²SCAN+rVV10 single points that steer the search in the DFT code, 5 runs (49 atoms): 78 to 546 s each on 16 vCPUs (AMD EPYC, Intel Xeon).", "search for sites and paths on the learned potential PET-OMat-S v1.0.0, corrected to the DFT points so far, 4 runs (49 atoms): 170 to 420 s each on 8 vCPUs (AMD EPYC).", "r²SCAN+rVV10 points that settle a minimum, and its search for lower states, in the DFT code, 3 runs (49 atoms): 260 to 781 s each on 16 vCPUs (AMD EPYC, Intel Xeon).", "r²SCAN+rVV10 points that settle a saddle, and its search for lower states, in the DFT code, 4 runs (49 atoms): 321 to 1,089 s each on 16 vCPUs (AMD EPYC, Intel Xeon).", "r²SCAN+rVV10 single point of a clean slab, with the search for lower states, in the DFT code (48 atoms): 133 s on 16 vCPUs (AMD EPYC).", "r²SCAN+rVV10 states of a free atom in the DFT code (1 atoms): 41 s on 8 vCPUs (AMD EPYC).", "r²SCAN+rVV10 single point of a clean slab, for its band edges, in the DFT code (48 atoms): 9 s on one H200.", "r²SCAN+rVV10 single points for the adatom's vibrations in the DFT code, 2 runs (49 atoms): 366 to 405 s each on 16 vCPUs (AMD EPYC, Intel Xeon).", "rev-vdW-DF2 scan of a sheet's lattice constant in the DFT code (3 atoms): 22 s on 8 vCPUs (AMD EPYC).", "rev-vdW-DF2 relaxation of a clean slab, 2 runs (48 atoms): 21 to 74 s each on 16 vCPUs (AMD EPYC).", "rev-vdW-DF2 single point of a clean slab, with the search for lower states, in the DFT code (48 atoms): 80 s on 16 vCPUs (AMD EPYC).", "rev-vdW-DF2 states of a free atom in the DFT code (1 atoms): 34 s on 8 vCPUs (AMD EPYC).", "rev-vdW-DF2 points that settle a minimum, and its search for lower states, in the DFT code (49 atoms): 201 s on 16 vCPUs (AMD EPYC).", "rev-vdW-DF2 points that settle a saddle, and its search for lower states, in the DFT code (49 atoms): 309 s on 16 vCPUs (AMD EPYC).", "PBEsol scan of a sheet's lattice constant in the DFT code (3 atoms): 12 s on 8 vCPUs (AMD EPYC).", "PBEsol relaxation of a clean slab, 2 runs (48 atoms): 11 to 49 s each on 16 vCPUs (AMD EPYC).", "PBEsol single point of a clean slab, with the search for lower states, in the DFT code (48 atoms): 58 s on 16 vCPUs (AMD EPYC).", "PBEsol states of a free atom in the DFT code (1 atoms): 15 s on 8 vCPUs (AMD EPYC).", "PBEsol points that settle a minimum, and its search for lower states, in the DFT code (49 atoms): 236 s on 16 vCPUs (Intel Xeon).", "PBEsol points that settle a saddle, and its search for lower states, in the DFT code (49 atoms): 281 s on 16 vCPUs (AMD EPYC).", "HSE06+D3(BJ) single point of a clean slab, with the search for lower states, in the DFT code (48 atoms): 1,281 s on 32 vCPUs (AMD EPYC 9755).", "HSE06+D3(BJ) states of a free atom in the DFT code (1 atoms): 25 s on 8 vCPUs (AMD EPYC).", "HSE06+D3(BJ) single point of a clean slab, for its band edges, in the DFT code (48 atoms): 13 s on one H200.", "HSE06+D3(BJ) single points, with the search for lower states, in the DFT code (49 atoms): 86 s on one H100."]}